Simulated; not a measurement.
{"layers_of": "CO", "formula": "CO", "series": "Only the coverage changes.", "face": "ScSi(010)", "about": "Part of a network of reactions for the thermal atomic layer deposition of ScSi on itself. The slab was cut from the crystal at rev-vdW-DF2's lattice (a = 3.975, b = 9.870, c = 3.658 Å), and is 7.6 Å thick, with its lowest 50% of atoms held and Sc and Si outermost. In rev-vdW-DF2 it had the lowest surface energy of 26 endings of 9 low-index faces that aren't polar, each in its smallest cell, at chemical potentials midway between those of the film's equilibria with its two neighbouring solids. In rev-vdW-DF2's tests of this slab with Cl, CO and an adatom, a finer k-mesh than the energies' moved an energy of adsorption by up to 0.01 eV (0.6%), a wider cell (where the site was the same) by 0.007 eV (0.3%), and more held layers by 0.02 eV (1.1%), where the percentages are of those energies' mean size. Its low work function can bring the program's warning of density in the vacuum, but 7.5 Å more vacuum moved the energies of HN(CH₃)₂, CH₃ and Br by at most 0.001 eV (0.1% of their binding).", "method": "Plane-wave PAW DFT in our DFT code. rev-vdW-DF2 made the structures and vibrations, from starts that learned potentials proposed, and r²SCAN+rVV10, optB88-vdW and RPBE are single points on those structures. optB88-vdW is close kin to rev-vdW-DF2, so their agreement shows little. RPBE has no dispersion, so it binds large fragments too weakly, to the slab and to each other. A star marks what is adsorbed. Energies are electronic, with no zero-point energy unless they say so. PET-MAD ran with D3 dispersion. The slab is Sc32Si32, with its lowest 32 atoms held, in a cell of 1.16 nm² by 25 Å, with a dipole correction. Its k-mesh is 2×2 shifted for structures and 3×3 for energies, which are extrapolated from a Gaussian smearing of 0.2 eV. Each energy had a search for lower electronic states. rev-vdW-DF2's also tested for a magnet, and the other methods have spin only where it found one. Each layer is the lowest that was found with every copy whole and touching the slab, and with no atom of the slab over about 1.8 Å from its site. It has to repeat with the cell, so an order that doesn't fit is missed. Copies may not come within bonding distance, of about 1.25 single bonds, except by metal, Si or B atoms, or as bare P. Nothing here tests a layer against breaking up, or against a compound of the film.", "known_errors": ["Against 9 binding energies of H, O and small molecules on Ru, Rh and Ir, derived from measurements, the mean absolute error was 0.33 eV (29% of the mean size) in rev-vdW-DF2, 0.49 (43%) in r²SCAN+rVV10, 0.33 (29%) in optB88-vdW and 0.29 (25%) in RPBE. In rev-vdW-DF2, all of them were too strong. RPBE's error is mostly that of NH₃ and two alkanes, which it binds too weakly or not at all. In rev-vdW-DF2, 7 differences between them of over 0.2 eV (0.61 on average) were 25% off, and 100% had the right sign. So rev-vdW-DF2 missed our pass mark (0.2 eV and 25%, with differences under 50% off and 85% right in sign). Trends between faces are barely tested. No measured case had a halogen, a precursor or a large ligand, or was on Mo or a compound.", "Against the 7 densest layers seen in vacuum on Ru and Rh, the mean absolute error was 0.10 of a layer (17% of the mean size) in rev-vdW-DF2, 0.14 (23%) in r²SCAN+rVV10, 0.10 (17%) in optB88-vdW and 0.08 (14%) in RPBE. Ours end where one more molecule binds by under 30 kT, partly at assumed temperatures, and Cl's and Br's were 56% and 31% too dense in rev-vdW-DF2, though slow sticking may limit the measured ones. Against 2 measured falls of binding with coverage on Ru, the mean absolute error was 0.18 eV (41% of the mean size) in rev-vdW-DF2, 0.15 (34%) in r²SCAN+rVV10, 0.18 (40%) in optB88-vdW and 0.07 (16%) in RPBE. So rev-vdW-DF2 met our pass mark (20% in the layers, and 0.2 eV and 50% in the falls). No measured case was of a large ligand, or on Mo or a compound.", "For 42 random fragments and faces, a search twice as long from another seed differed by 0.010 eV a copy on average over 216 counts (4% of their mean change with coverage), and 0.24 at worst, where no atom of the slab had moved by over 0.8 Å. Where one had, it was 0.037 eV a copy on average over 69 counts (11% of their mean change with coverage), and 0.23 at worst.", "In 54 random cases with no spin in the narrower cells, VASP's r²SCAN+rVV10 gave the changes in a copy's mean energy with coverage within 0.011 eV of this program's on average (2.4% of their mean size), and 0.05 eV at worst."], "search": "At each count the learned potential PET-MAD began 64 to 112 relaxations, of ordered and random arrangements and of changes to the lowest. Another learned potential also ranked the lowest, with short anneals. DFT relaxed up to 5 of each count, and a lower one may exist.", "reaction": "CO(g) → CO*", "how_to_read": "A further copy's energy is the mean for those added since the row before. Structures have z from the clean slab's highest atom. Only the last listed copy vibrates, with everything else still, and it needn't be a typical one.", "clean_face_in_rev-vdW-DF2": {"sides_Å": [[10.8, 0.0], [-0.9, 10.77]], "repeats_of_its_smallest_cell": 8, "work_function_eV": 2.93, "highest_atoms_Å": "Si 6.81 7.40 -2.08; Si 1.41 7.40 -2.08; Si 4.34 4.71 -2.08; Si 7.26 2.02 -2.08; Si 9.74 4.71 -2.08; Si 1.86 2.02 -2.08; Si 3.89 10.10 -2.08; Si 9.29 10.10 -2.08; Si 5.58 6.06 -0.42; Si 0.17 6.06 -0.42; Si 3.10 3.37 -0.42; Si 6.02 0.67 -0.42; Si 8.50 3.37 -0.42; Si 0.62 0.67 -0.42; Si 2.65 8.75 -0.42; Si 8.05 8.75 -0.42; Sc 8.28 6.06 0.00; Sc 2.87 6.06 0.00; Sc 5.80 3.37 0.00; Sc 8.72 0.67 0.00; Sc 0.40 3.37 0.00; Sc 3.32 0.67 0.00; Sc 5.35 8.75 0.00; Sc -0.05 8.75 0.00"}, "layers": [{"copies": 1, "per_nm²": 0.9, "each_further_copy_eV": {"rev-vdW-DF2": -1.67, "r²SCAN+rVV10": -1.74, "optB88-vdW": -1.69, "RPBE": -1.16, "range": "0.58 eV, 37% of their mean size (0.07 eV without RPBE)", "signs": "agree"}, "in_rev-vdW-DF2": {"copies_by_their_bonds": {"C to 2 Sc; O to 1 Sc": 1}, "bonds_to_the_slab_Å": {"C–Sc": "2.16 to 2.40", "O–Sc": "2.16"}, "mean_bader_charge_e": -1.01, "work_function_eV": 3.39, "largest_move_of_a_slab_atom_Å": 0.18, "the_last_copy's_wavenumbers_cm-1": "84 238 306 347 484 1450", "structure_Å": "C 9.83 4.60 1.42; O 9.06 5.31 2.07"}}, {"copies": 4, "per_nm²": 3.4, "each_further_copy_eV": {"rev-vdW-DF2": -1.69, "r²SCAN+rVV10": -1.76, "optB88-vdW": -1.72, "RPBE": -1.14, "range": "0.62 eV, 39% of their mean size (0.07 eV without RPBE)", "signs": "agree"}, "mean_of_all_copies_eV": {"rev-vdW-DF2": -1.69, "r²SCAN+rVV10": -1.76, "optB88-vdW": -1.71, "RPBE": -1.14}, "in_rev-vdW-DF2": {"copies_by_their_bonds": {"C to 2 Sc; O to 1 Sc": 4}, "bonds_to_the_slab_Å": {"C–Sc": "2.16 to 2.40", "O–Sc": "2.15"}, "to_the_nearest_other_copy_Å": "3.66", "mean_bader_charge_e": -0.9, "work_function_eV": 4.64, "largest_move_of_a_slab_atom_Å": 0.18, "the_last_copy's_wavenumbers_cm-1": "66 241 309 347 492 1497", "structure_Å": "C 7.36 1.93 1.43; O 6.58 2.65 2.06; C 1.51 7.31 1.43; O 0.73 8.03 2.06; C 3.98 10.01 1.43; O 3.20 10.72 2.06; C 9.83 4.62 1.43; O 9.05 5.34 2.06"}}, {"copies": 5, "per_nm²": 4.3, "each_further_copy_eV": {"rev-vdW-DF2": -0.89, "r²SCAN+rVV10": -0.9, "optB88-vdW": -0.93, "RPBE": -0.52, "range": "0.41 eV, 51% of their mean size (0.04 eV without RPBE)", "signs": "agree"}, "mean_of_all_copies_eV": {"rev-vdW-DF2": -1.53, "r²SCAN+rVV10": -1.58, "optB88-vdW": -1.55, "RPBE": -1.02}, "in_rev-vdW-DF2": {"copies_by_their_bonds": {"C to 2 Sc; O to 1 Sc": 4, "C to 1 Sc": 1}, "bonds_to_the_slab_Å": {"C–Sc": "2.17 to 2.41", "O–Sc": "2.15 to 2.17"}, "to_the_nearest_other_copy_Å": "3.04 to 3.65", "mean_bader_charge_e": -0.76, "work_function_eV": 4.73, "largest_move_of_a_slab_atom_Å": 0.24, "the_last_copy_is_bonded": "C to 1 Sc", "the_last_copy's_wavenumbers_cm-1": "37 44 240 303 345 1986", "structure_Å": "C 7.33 1.95 1.44; O 6.56 2.66 2.07; C 4.00 10.03 1.44; O 3.23 10.75 2.06; C 1.50 7.31 1.43; O 0.72 8.03 2.06; C 9.82 4.61 1.44; O 9.04 5.32 2.06; C 8.60 10.72 2.19; O 8.98 10.37 3.22"}}, {"copies": 6, "per_nm²": 5.2, "each_further_copy_eV": {"rev-vdW-DF2": -0.92, "r²SCAN+rVV10": -0.94, "optB88-vdW": -0.97, "RPBE": -0.52, "range": "0.45 eV, 54% of their mean size (0.05 eV without RPBE)", "signs": "agree"}, "mean_of_all_copies_eV": {"rev-vdW-DF2": -1.43, "r²SCAN+rVV10": -1.48, "optB88-vdW": -1.46, "RPBE": -0.94}, "in_rev-vdW-DF2": {"copies_by_their_bonds": {"C to 2 Sc; O to 1 Sc": 4, "C to 1 Sc": 2}, "bonds_to_the_slab_Å": {"C–Sc": "2.17 to 2.41", "O–Sc": "2.15 to 2.17"}, "to_the_nearest_other_copy_Å": "3.06 to 3.60", "mean_bader_charge_e": -0.67, "work_function_eV": 4.83, "largest_move_of_a_slab_atom_Å": 0.25, "the_last_copy_is_bonded": "C to 2 Sc; O to 1 Sc", "the_last_copy's_wavenumbers_cm-1": "62 237 305 347 489 1524", "structure_Å": "C 6.66 2.69 2.18; O 7.09 2.38 3.20; C -1.79 5.26 2.18; O -1.44 4.86 3.20; C 1.94 1.92 1.44; O 1.16 2.64 2.07; C 6.84 7.28 1.45; O 6.05 7.98 2.07; C 9.40 10.02 1.44; O 8.62 10.74 2.07; C 4.46 4.69 1.45; O 3.69 5.42 2.07"}}, {"copies": 8, "per_nm²": 6.9, "each_further_copy_eV": {"rev-vdW-DF2": -0.94, "r²SCAN+rVV10": -0.96, "optB88-vdW": -0.96, "RPBE": -0.34, "range": "0.62 eV, 77% of their mean size (0.02 eV without RPBE)", "signs": "agree"}, "mean_of_all_copies_eV": {"rev-vdW-DF2": -1.3, "r²SCAN+rVV10": -1.35, "optB88-vdW": -1.33, "RPBE": -0.79}, "in_rev-vdW-DF2": {"copies_by_their_bonds": {"C to 2 Sc; O to 1 Sc": 6, "C to 1 Sc": 2}, "bonds_to_the_slab_Å": {"C–Sc": "2.18 to 2.54", "O–Sc": "2.16 to 2.29"}, "to_the_nearest_other_copy_Å": "3.01 to 3.13", "mean_bader_charge_e": -0.64, "work_function_eV": 5.09, "largest_move_of_a_slab_atom_Å": 0.29, "the_last_copy_is_bonded": "C to 2 Sc; O to 1 Sc", "the_last_copy's_wavenumbers_cm-1": "97 184 281 350 434 1619", "structure_Å": "C 6.66 2.61 2.13; O 7.08 2.24 3.13; C 9.09 5.26 2.13; O 9.49 4.87 3.13; C 2.08 2.11 1.44; O 1.31 2.85 2.05; C 7.09 7.46 1.51; O 6.40 8.17 2.19; C 9.21 9.87 1.44; O 8.42 10.57 2.05; C 4.31 4.43 1.51; O 3.53 5.06 2.19; C 1.73 7.48 1.48; O 1.03 8.19 2.17; C 3.83 9.77 1.48; O 3.08 10.40 2.17"}}, {"copies": 10, "per_nm²": 8.6, "each_further_copy_eV": {"rev-vdW-DF2": -0.66, "r²SCAN+rVV10": -0.71, "optB88-vdW": -0.68, "RPBE": -0.11, "range": "0.60 eV, 111% of their mean size (0.05 eV without RPBE)", "signs": "agree"}, "mean_of_all_copies_eV": {"rev-vdW-DF2": -1.18, "r²SCAN+rVV10": -1.22, "optB88-vdW": -1.2, "RPBE": -0.65}, "in_rev-vdW-DF2": {"copies_by_their_bonds": {"C to 2 Sc; O to 1 Sc": 4, "C to 1 Sc": 4, "C to 2 Sc and 1 Si; O to 1 Sc": 2}, "bonds_to_the_slab_Å": {"C–Sc": "2.14 to 2.55", "C–Si": "2.32 to 2.33", "O–Sc": "2.21 to 2.31"}, "to_the_nearest_other_copy_Å": "2.44 to 2.73", "mean_bader_charge_e": -0.55, "work_function_eV": 5.22, "largest_move_of_a_slab_atom_Å": 0.36, "the_last_copy_is_bonded": "C to 1 Sc", "the_last_copy's_wavenumbers_cm-1": "51 97 243 258 385 1998", "structure_Å": "C 1.62 7.23 1.50; O 0.92 7.86 2.24; C 9.87 4.45 1.49; O 9.16 5.08 2.23; C 2.53 10.65 2.30; O 2.46 10.37 3.41; C 4.60 8.23 2.26; O 4.42 7.92 3.35; C 8.44 1.55 2.26; O 8.43 1.87 3.36; C 9.00 10.16 1.43; O 9.68 9.50 2.18; C 6.98 7.89 1.35; O 7.72 7.29 2.11; C 4.12 4.24 1.33; O 3.37 4.87 2.07; C 2.14 2.06 1.44; O 1.45 2.74 2.16; C 6.36 4.08 2.27; O 6.42 4.43 3.36"}}, {"copies": 12, "per_nm²": 10.3, "mean_of_all_copies_eV": {"rev-vdW-DF2": -1.09, "r²SCAN+rVV10": -1.14, "optB88-vdW": -1.13, "RPBE": -0.51}, "in_rev-vdW-DF2": {"copies_by_their_bonds": {"C to 4 Sc and 1 Si; O to 2 Sc": 4, "C to 1 Sc": 4, "C to 2 Sc; O to 1 Sc": 4}, "bonds_to_the_slab_Å": {"C–Sc": "2.20 to 2.71", "C–Si": "1.85 to 1.86", "O–Sc": "2.14 to 2.25"}, "to_the_nearest_other_copy_Å": "2.73 to 2.76", "mean_bader_charge_e": -0.97, "work_function_eV": 5.22, "largest_move_of_a_slab_atom_Å": 0.89, "the_last_copy_is_bonded": "C to 1 Sc", "the_last_copy's_wavenumbers_cm-1": "49 56 250 358 373 2015", "structure_Å": "C 5.94 0.75 1.07; O 6.82 -0.06 1.78; C 8.78 5.59 2.75; O 8.99 5.40 3.86; C 3.85 0.21 2.75; O 4.07 0.03 3.86; C 6.96 7.26 1.54; O 6.28 7.89 2.30; C 2.01 1.88 1.54; O 1.32 2.51 2.30; C 9.44 9.95 1.54; O 8.75 10.59 2.30; C 0.08 6.13 1.07; O 0.97 5.32 1.78; C 2.56 8.83 1.07; O 3.44 8.01 1.78; C 0.45 8.28 2.75; O 0.65 8.09 3.86; C 8.41 3.44 1.07; O 9.29 2.63 1.78; C 4.49 4.57 1.54; O 3.80 5.20 2.30; C 6.30 2.87 2.75; O 6.49 2.67 3.86"}}, {"copies": 16, "per_nm²": 13.8, "mean_of_all_copies_eV": {"rev-vdW-DF2": -0.89, "r²SCAN+rVV10": -0.97, "optB88-vdW": -0.96, "RPBE": -0.3}, "in_rev-vdW-DF2": {"copies_by_their_bonds": {"C to 1 Sc": 8, "C to 3 Sc and 1 Si; O to 2 Sc": 4, "C to 2 Sc and 1 Si; O to 2 Sc": 2, "C to 3 Sc and 2 Si; O to 2 Sc": 2}, "bonds_to_the_slab_Å": {"C–Sc": "2.25 to 2.78", "C–Si": "1.90 to 1.99", "O–Sc": "2.06 to 2.32"}, "to_the_nearest_other_copy_Å": "2.68 to 2.82", "mean_bader_charge_e": -1.09, "work_function_eV": 4.6, "largest_move_of_a_slab_atom_Å": 1.32, "the_last_copy_is_bonded": "C to 2 Sc and 1 Si; O to 2 Sc", "the_last_copy's_wavenumbers_cm-1": "212 306 341 438 584 988", "structure_Å": "C 2.93 8.34 1.18; O 3.56 9.50 1.66; C 4.13 1.15 3.08; O 4.36 1.46 4.15; C 9.88 0.43 3.38; O 10.23 0.31 4.46; C 1.36 2.74 3.37; O 1.61 2.62 4.48; C 0.94 8.12 3.37; O 1.20 8.00 4.47; C 3.38 2.95 1.18; O 4.01 4.11 1.66; C 9.21 2.68 0.93; O 9.79 3.72 1.60; C 6.64 10.19 0.13; O 6.67 10.13 1.55; C 0.57 6.08 1.22; O 1.34 5.09 1.83; C 9.43 5.82 3.38; O 9.79 5.72 4.45; C 3.69 6.49 3.09; O 3.92 6.75 4.18; C 6.95 2.36 2.75; O 7.47 2.20 3.76; C 6.48 7.73 2.75; O 6.99 7.56 3.76; C 7.08 4.80 0.13; O 7.12 4.75 1.55; C 1.02 0.70 1.22; O 1.79 -0.30 1.83; C 8.76 8.06 0.93; O 9.34 9.10 1.60"}}, {"copies": 17, "per_nm²": 14.6, "mean_of_all_copies_eV": {"rev-vdW-DF2": -0.82, "r²SCAN+rVV10": -0.9, "optB88-vdW": -0.89, "RPBE": -0.22}, "in_rev-vdW-DF2": {"copies_by_their_bonds": {"C to 1 Sc": 7, "C to 3 Sc and 1 Si; O to 2 Sc": 3, "C to 2 Sc and 1 Si; O to 2 Sc": 3, "C to 3 Sc and 2 Si; O to 2 Sc": 2, "C to 4 Sc and 1 Si; O to 2 Sc": 1, "O to 1 Sc": 1}, "bonds_to_the_slab_Å": {"C–Sc": "2.22 to 2.80", "C–Si": "1.81 to 1.96", "O–Sc": "2.02 to 2.54"}, "to_the_nearest_other_copy_Å": "2.58 to 3.00", "mean_bader_charge_e": -1.14, "work_function_eV": 4.33, "largest_move_of_a_slab_atom_Å": 1.5, "the_last_copy_is_bonded": "O to 1 Sc", "the_last_copy's_wavenumbers_cm-1": "48 68 92 132 163 2088", "structure_Å": "C 0.27 6.02 1.32; O 0.91 4.99 2.03; C 0.82 0.64 1.26; O 1.66 -0.34 1.76; C 6.09 7.45 2.66; O 6.36 7.00 3.68; C 3.79 0.95 3.21; O 4.15 0.77 4.28; C 6.87 10.16 0.07; O 6.59 9.94 1.47; C 3.00 3.23 1.23; O 3.74 4.12 2.07; C 8.73 8.00 1.00; O 9.23 9.02 1.76; C 6.34 2.99 3.36; O 6.89 3.07 4.36; C 6.79 4.60 0.13; O 6.97 4.75 1.54; C 9.20 6.15 3.20; O 9.54 6.38 4.27; C 0.97 2.36 3.37; O 1.16 1.92 4.41; C 8.98 0.60 3.64; O 8.78 0.70 4.76; C 9.00 2.61 0.99; O 9.52 3.68 1.65; C 2.65 8.02 0.96; O 3.55 7.75 1.92; C 2.70 5.72 3.87; O 2.69 5.33 4.94; C 5.38 0.98 0.85; O 4.88 -0.25 1.21; C 1.08 8.70 4.61; O 0.85 8.37 3.55"}}], "denser_layers": "With 18 copies PET-MAD's relaxations left no such layer: two copies came within bonding distance (20 starts); one of the slab's atoms left its site (9 starts); a copy rose out of contact with the slab (3 starts). DFT didn't try that count. So the last row is where the search ended, and a real layer may saturate before or after it.", "lower_structures": ["In rev-vdW-DF2, with 17 in the cell, a start in which a copy rose out of contact with the slab ended 0.78 eV a cell lower, so that layer is at best metastable."], "whether_the_methods_agree_on_further_copies": {"margin_eV": 0.05, "on_each_member's_sign": {"agree": 6, "disagree": 0}, "on_each_pair's_order": {"agree": 11, "disagree": 1, "too_close_to_tell": 3}}, "doubts": ["Some of these results are doubtful; see the notes after them."], "notes_on_the_results": {"doubts": ["With 12, 16, 17 in the cell, atoms of the slab move by up to 1.5 Å, which the listed structures don't show. So those energies include a lifting of atoms or a rebuilding of the face, which wasn't searched for itself. They can lie several eV a cell above the lowest, so no further copy's energy is listed between such a row and the next."]}, "run_times": ["a search for a fragment's layers with the learned potential PET-MAD (112 atoms): 3,295 s on 16 vCPUs (AMD EPYC).", "anneals by molecular dynamics, and relaxations with a learned potential, and not DFT, 9 runs (66 to 98 atoms): 79 to 126 s each on one shared H100.", "relaxations with a learned potential, and not DFT, 9 runs (66 to 98 atoms): 1 to 6 s each on one shared H100.", "rev-vdW-DF2 relaxation of a slab in our DFT code, 37 runs (64 to 98 atoms): 52 to 784 s each on 16 vCPUs (AMD EPYC, Intel Xeon).", "rev-vdW-DF2 single point on a slab in our DFT code, with a search for lower electronic states, 11 runs (64 to 98 atoms): 26 to 646 s each on 16 vCPUs (AMD EPYC, Intel Xeon).", "r²SCAN+rVV10 single point on a slab in our DFT code, with a search for lower electronic states, 10 runs (64 to 98 atoms): 99 to 248 s each on 16 vCPUs (AMD EPYC, Intel Xeon).", "optB88-vdW single point on a slab in our DFT code, with a search for lower electronic states, 10 runs (64 to 98 atoms): 34 to 122 s each on 16 vCPUs (AMD EPYC, Intel Xeon).", "RPBE single point on a slab in our DFT code, with a search for lower electronic states, 10 runs (64 to 98 atoms): 28 to 186 s each on 16 vCPUs (AMD EPYC, Intel Xeon).", "rev-vdW-DF2 force constants of an adsorbate by finite differences in our DFT code, 9 runs (66 to 98 atoms): 137 to 1,120 s each on 16 vCPUs (AMD EPYC, Intel Xeon)."]}